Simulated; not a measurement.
{"formula": "Y4MnS7", "space_group": "Cm", "property": "band gap and magnetic moments under pressure", "method": {"name": "r²SCAN, from cells of slightly less and more volume with the shape and atoms relaxed, at 0 K", "program": "dft", "known_error": "In our tests of r²SCAN on nine mostly stiff crystals without moments, the gap's dE/d ln V was on average 1.0 eV from the measured one and its dE/dP 7 meV per GPa, though a soft crystal's error per GPa can be many times that, and those tests say nothing of a magnet's slopes."}, "notes": ["The remaining notes are on the crystal's structure and ground state.", "r²SCAN can choose the wrong magnetic order, or give one to a crystal that really has none."], "caution": "The crystal's structure or ground state is in some doubt; see the notes after the results.", "values": {"gap_slope_with_pressure_meV_per_GPa": -55.3, "gap_slope_with_log_volume_eV": 4.26, "least_direct_gap_slope_with_log_volume_eV": 4.16, "log_moment_slope_with_log_volume": 0.11, "hydrostatic_bulk_modulus_GPa": 77.1}, "structure": {"cell": {"a": 12.553, "b": 3.806, "c": 11.473, "beta": 105.22}, "sites": [["Y", "2a", 0, 0, 0], ["Y", "2a", 0.1179, 0, 0.4387], ["Y", "2a", 0.3073, 0, 0.2023], ["Y", "2a", 0.6929, 0, 0.7967], ["Mn", "2a", 0.8893, 0, 0.5846], ["S", "2a", 0.0368, 0, 0.7822], ["S", "2a", 0.2724, 0, 0.6525], ["S", "2a", 0.3393, 0, 0.9534], ["S", "2a", 0.5041, 0, 0.5167], ["S", "2a", 0.6602, 0, 0.0578], ["S", "2a", 0.7483, 0, 0.3667], ["S", "2a", 0.9642, 0, 0.2216]], "relaxed_in": "r²SCAN", "starting_structure": "a calculated one from the Materials Project"}, "ground_state": {"method": "r²SCAN", "program": "dft", "energy_above_hull_meV_per_atom": 34, "band_gap_eV": 1.13, "magnetic_order": "antiferromagnetic"}, "notes_on_the_results": {"notes": ["With 2% less and more volume (steps of 0.02 in ln V), and the shape and atoms relaxed, in the same magnetic order, the pressure changes by +1.60 and −1.48 GPa, which is a bulk modulus of 77.1 GPa. Each 1% of volume changes a by 0.36%, b by 0.27% and c by 0.35%, and the angles too.", "The r²SCAN gap changes by −85 meV when squeezed and by +86 meV when stretched, so dE/d ln V is 4.26 eV and dE/dP is −55.3 meV per GPa.", "The least direct gap changes by −83 meV when squeezed and by +83 meV when stretched, so its dE/d ln V is 4.16 eV and its dE/dP is −54.0 meV per GPa.", "The integral of the spin density's size, which is 0.41 μB per atom, changes by −0.22% when squeezed and by +0.21% when stretched, so d ln m/d ln V is 0.11.", "The remaining notes are on the crystal's structure and ground state.", "Without a U, the gap in r²SCAN of a compound with moments on an open d shell can be several times too narrow."]}, "run_times": {"this_property": ["r²SCAN relaxation in a fixed cell, 11 runs (24 atoms, 90 k-points, spin-polarised): from 2.2 min (4 steps) to 3.6 min (6 steps) on 16 vCPUs (AMD EPYC), summing to 29 min.", "r²SCAN single point with band energies, 3 runs (24 atoms, 90 k-points, bands at 45 k-points, spin-polarised): 72 to 85 s each on 16 vCPUs (AMD EPYC), summing to 3.9 min.", "Together these used 8.6 vCPU-hours."]}}